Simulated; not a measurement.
{"formula": "Na5Hf2F13", "space_group": "C2/m", "property": "point defect", "of": {"defect": "interstitial F"}, "method": {"name": "r²SCAN supercell at one k-point, searched from several starting structures in PBEsol, relaxed in VASP, given its energies by single points in our DFT code, corrected for its size, and set against HSE06's band edges", "program": "VASP 6.6.1 for the supercells' structures, with our DFT code for their energies, our DFT code for the band edges and the permittivity, and pydefect 0.10.1 for the correction", "known_error": "This sort of defect wasn't checked systematically, but donors' levels deeper than 0.1 eV were 0.4 eV from measured ones on average, and anion vacancies' 0.6 eV, and localised holes were up to 0.8 eV too deep; formation energies were 0.5 eV off for Schottky and Frenkel pairs, nearly all in halides, and a like calculation of neutral oxygen vacancies was 0.8 eV off. All those tests but the oxygen vacancies' had VASP's energies for the supercells, and not our DFT code's. The cells weren't relaxed again in our DFT code, which would usually change the energies only slightly. A capture's relaxation and emission peak are more sensitive to that."}, "notes": ["Charges from +1 to −1 were calculated, in a supercell of 60 atoms whose images lie 9.9 Å apart. There, at one mean-value k-point, away from Γ, VASP relaxed eleven defect structures with PBEsol, and then, with r²SCAN, the best at each charge that the defect held. A relaxation stops, often at its first step in the second functional, once it is predicted to gain under 4 meV more in the first or 8 meV in the second, and that gain is counted. One that runs out of steps may have up to 50 meV left. The size correction (after Kumagai and Oba) uses a static permittivity of 5.8 to 6.8 by axis.", "Only its likeliest places were calculated, so a lower one may have been missed. Only the nearest neighbours are listed, so longer bonds may be left out. HSE06 often makes so wide a gap too narrow, by a few tenths of an eV or, in the widest, by over 2 eV, so levels may lie further from one edge or both than is given, and one just inside the true gap may be missed. The edges' error also passes into the formation energies of charged states, and of those with a shallow or localised carrier.", "The remaining notes are on the crystal's structure and ground state.", "The gap of a halide in r²SCAN is typically 25 to 35% too narrow, by our tests."], "caution": "Some of these results are doubtful; see the notes after them.", "values": {"host_band_gap_eV": 9.02, "stable_charges": [0, -1], "further_charges_may_be_stable": true, "transition_levels": [{"charges": "0/-1", "above_valence_band_eV": 3.51, "below_conduction_band_eV": 5.51, "kind": "hole localised at the defect"}], "formation_energy_with_fermi_level_at_valence_band_top_eV": {"+1": 0.62, "0": 0.19, "-1": 3.7}, "formation_energy_with_fermi_level_in_mid_gap_eV": -0.81, "growth_for_these_energies": {"favours_the_defect": "most", "chemical_potentials_from_elements_at_0_K_eV": {"F": -1.09}, "in_equilibrium_with": ["F₂ gas at 1000 K and 1 bar"]}, "opposite_growth": {"chemical_potentials_from_elements_at_0_K_eV": {"F": -5.32}, "in_equilibrium_with": ["elemental Hf", "solid NaF from the Materials Project"], "adds_to_formation_energy_eV": 4.23}, "unpaired_electrons": {"0": 1, "-1": 0}, "capture_of_a_carrier": {"charge_before": 0, "captures": "electron", "zero_phonon_line_eV": 5.51, "relaxation_energy_eV": 2.56, "mean_phonon_energy_meV": 35, "huang_rhys_factor": 72.9, "classical_barrier_to_nonradiative_capture_eV": 0.85, "emission_peak_if_radiative_eV": 2.95, "emission_width_at_300_K_eV": 0.92}}, "structure": {"cell": {"a": 11.526, "b": 5.476, "c": 8.376, "beta": 97.25}, "sites": [["Na", "2a", 0, 0, 0], ["Na", "4i", 0.164, 0, 0.4278], ["Na", "4i", 0.2777, 0, 0.8456], ["Hf", "4i", 0.4268, 0, 0.2558], ["F", "2d", 0, 0.5, 0.5], ["F", "8j", 0.0619, 0.2618, 0.2498], ["F", "8j", 0.1337, 0.2741, 0.9303], ["F", "8j", 0.1814, 0.2624, 0.6429]], "relaxed_in": "r²SCAN", "starting_structure": "a measured one from the Crystallography Open Database"}, "ground_state": {"method": "r²SCAN", "program": "our DFT code", "energy_above_hull_meV_per_atom": 0, "magnetic_order": "none"}, "notes_on_the_results": {"notes": ["Aligned by the mean electrostatic potential, HSE06's valence-band top lies 1.06 eV below r²SCAN's, and its conduction-band bottom 0.36 eV above r²SCAN's, whose gap is 7.60 eV with the supercell's settings. These values leave out spin–orbit coupling, which hardly changes the ground state's gap. Unless it is said below, a deep level stays put while those edges move, so its depth changes by that edge's shift.", "The formation energies and levels are from single points in our DFT code with r²SCAN, at the same k-point, on the structures that VASP relaxed: the perfect cell's and the defect's at charges of +1, 0 and −1, and also as the trapped hole distorts it. The elements' energies are our DFT code's too, as the chemical potentials are. The structures, the spins, the orbitals that decide which states count and the relaxation that follows a capture are VASP's. So are r²SCAN's own gap and band edges above, and the energy by which the perfect crystal traps a carrier, which therefore compares only roughly with the energies here.", "At the level (0/−1) the hole is localised on a single F (one with 1 Hf and 5 Na neighbours). Its energy is taken from the orbital that it empties, in the distorted cell with that orbital filled, since r²SCAN would spread it out, and moves with the valence-band top from r²SCAN to HSE06. It isn't known whether the defect can turn positive, since no starting structure put a second hole into the first one's distortion.", "At a charge of −1, it has 1 Hf at 2.14 Å, 4 Na at 2.22 to 2.54 Å and 4 F at 2.45 Å. At a charge of 0 the defect has the localised hole. 87% of its orbital is on one F, with 6% on another F nearby. The first F's bond to Hf, of 2.14 Å, lengthens by 0.60 Å, and its 5 bonds to Na, of 2.22 to 2.70 Å, change by between −0.05 and +0.24 Å. The F moves 0.41 Å relative to those neighbours.", "At a charge of +1 it or the atoms near it can rearrange, but the best such structure that was found misses being stable by 0.43 eV where it comes nearest: it has 2 F at 1.73 Å.", "From its element at 0 K, whatever else that would form, it costs 1.09 eV less.", "At a charge of 0 the defect can capture an electron from the conduction-band bottom, which frees 5.51 eV. The atoms then move, by 5.6 amu^½ Å in mass-weighted distance, and give 2.56 eV to phonons, so the emission peaks at 2.95 eV. Of that relaxation, 0.75 eV is the correction for the cell's size, mostly for the ions' polarisation beyond it. The motion and its forces are only those within the cell. By the forces that set off that motion, the phonons' mean energy is 35 meV, and so the Huang–Rhys factor is 73. That makes the band 0.71 eV wide at half its height in the cold, and 0.92 eV at 300 K. The two states' parabolas cross 0.85 eV up, which is the classical barrier to capture without light. Any error in HSE06's gap passes into these energies. Stiff modes rule the phonons' mean energy, so the Huang–Rhys factor is a lower bound. The electron is taken from its band's edge, though by this method it first traps itself in this crystal, by 1.27 eV, which would lower the zero-phonon line by as much. In our tests in GaN, this method's emission peaks were 0.15 to 0.9 eV too low.", "By this method a hole also traps itself in the perfect crystal, by 1.98 eV, so no more than the rest of its depth binds it to the defect.", "F₂ is taken as no richer than at 1000 K and 1 bar, and all else is at 0 K. With the Fermi level less than 5.33 eV below the conduction-band bottom its energy is below zero, so it would form until it had pushed the Fermi level back."]}, "run_times": {"this_property": ["Our DFT code, r²SCAN single point (20 atoms, 36 k-points): 10 s on 4 vCPUs (Intel Xeon).", "Our DFT code, HSE06 single point with band energies (20 atoms, 30 k-points, bands at 2 k-points): 86 s on 16 vCPUs (Intel Xeon).", "Our DFT code, r²SCAN single point with band energies (20 atoms, 72 k-points, bands at 4 k-points): 13 s on 4 vCPUs (Intel Xeon).", "Our DFT code, r²SCAN DFPT Γ-point phonons, permittivity and Born charges with their ground state (20 atoms, 36 k-points, further k-points of its own for the field's response): 45 s on 16 vCPUs (Intel Xeon).", "pydefect, finite-size charge corrections, 21 runs: 1 to 3 s each on 4 vCPUs, summing to 44 s.", "Our DFT code, r²SCAN single point, 5 runs (1 k-point): from 11 s (60 atoms) to 64 s (61 atoms, spin-polarised) on 4 vCPUs (Intel Xeon), summing to 2.7 min.", "Our DFT code, r²SCAN single point with band energies (20 atoms, 72 k-points, bands at 13 k-points): 41 s on 4 vCPUs (Intel Xeon).", "Its runs, timed or not, include those on the perfect crystal, and any on an element, but not those behind its hull of competing phases."]}}